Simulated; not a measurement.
{"formula": "Na2ZnSe2", "space_group": "Ibam", "property": "orbital make-up of the electronic states", "method": {"name": "r²SCAN, with Löwdin's projections of the states", "program": "our DFT code", "known_error": "In our tests on 61 crystals, our DFT code and VASP agreed within 0.05 eV on a centre and 1 point on a share nine times in ten, but another choice of orbitals often changes a share by 10 to 60% of itself, and typically moves a centre by 0.1 eV, or by 0.3 for an early metal's d and 0.7 for a metal's p."}, "notes": ["Our DFT code projects the states on free atoms' orbitals, made orthogonal by Löwdin's method, and our own script averages over energy, so counts and shares are approximate.", "A shell's centre is the mean energy of the middle 80% of its filled states, over all its element's atoms, and its marks are the means around their 10% and 90% points. Its count includes its share of the bonds, so a formally empty shell has one too.", "In our tests against measurement (in arXiv:1505.05245 and arXiv:2007.11150), r²SCAN put the d states of Zn and Cd 1.6 to 3.2 eV too high.", "Energies are from the valence-band top, and states are counted down to −17 eV. A shell may have gaps between its marks, so its centre is a mean and needn't be a level. Weight in a distant band can pull a mark far out, and the centre too.", "The shares of the highest filled and the lowest empty state are means over any states that are degenerate with them. Those within 0.3 eV can differ, since a flatter band nearby can outweigh that state.", "These states are calculated without spin–orbit coupling, which would split Se 4p.", "The remaining notes are on the crystal's structure and ground state.", "The gap in r²SCAN is typically 20 to 30% too narrow, by our tests."], "caution": "Some of these results are doubtful; see the notes after them.", "structure": {"cell": {"a": 6.598, "b": 11.713, "c": 6.106}, "sites": [["Na", "8j", 0.1603, 0.3608, 0], ["Zn", "4a", 0, 0, 0.25], ["Se", "8j", 0.2149, 0.1146, 0]], "relaxed_in": "r²SCAN", "starting_structure": "a calculated one from the Materials Project"}, "values": {"filled_shells": {"Zn 3d": {"electrons_per_atom": 10.0, "centre_eV": -6.2, "lower_mark_eV": -6.4, "upper_mark_eV": -6.0}, "Se 4p": {"electrons_per_atom": 5.3, "centre_eV": -1.5, "lower_mark_eV": -3.8, "upper_mark_eV": -0.3}}, "shares_within_0.3_eV_of_the_valence_band_top_percent": {"Se 4p": 95, "Zn 3d": 3, "the rest": 2}, "shares_within_0.3_eV_of_the_conduction_band_bottom_percent": {"Se 4p": 10, "the rest": 90}, "shares_of_the_highest_filled_state_percent": {"Se 4p": 95, "Zn 3d": 4, "the rest": 1}, "shares_of_the_lowest_empty_state_percent": {"Se 4p": 5, "the rest": 95}}, "ground_state": {"method": "r²SCAN", "program": "our DFT code", "energy_above_hull_meV_per_atom": 6, "magnetic_order": "none"}, "notes_on_the_results": {"notes": ["The rest of the states lies in shells that aren't named, such as most elements' outer s, or in no orbital, as between the atoms. At the conduction-band bottom it is so large that the named shells are a poor description. Most metals' empty p shells aren't projected on, so their neighbours' counts and shares take in part of that weight."]}, "run_times": {"this_property": ["Our DFT code, r²SCAN single point with density of states (10 atoms, 5×5×5 k-mesh, 10×10×10 k-mesh for the density of states): 37 s on 16 vCPUs (Intel Xeon)."]}}